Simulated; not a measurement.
{"material": "amorphous C₅₈Si₄₂ at 2.608 g/cm³", "nominal_atomic_percent": {"C": 58.0, "Si": 42.0}, "how_its_cells_were_made": "Learned potentials (NEPs) cooled 6 melts of about 100 atoms (starting temperature 3400 to 4300 K) at 7.4 to 9.5 K/ps, at the stated density. Of several coolings of each, the amorphous one of lowest energy was annealed by the learned potential PET-MAD. The amorphous ones were 1 from NEP89 and 5 from the NEP fitted to PBEsol. VASP, in r²SCAN+rVV10 without spin, then relaxed each glass's atoms at 0 K. Springs hindered gas molecules from forming while it was hot. The density is an input. So fast a quench leaves far more dangling bonds than a real film has, and the composition may really crystallise or unmix.", "cell": "Number 2 of 6. One cell's values scatter about the glass's.", "atoms_in_the_cell": {"C": 58, "Si": 42}, "structure": {"method": "A learned potential's quench, last relaxed in r²SCAN+rVV10 by our DFT code.", "cubic_cell_side_angstrom": 10.611, "positions_angstrom": {"C": [[1.5, 8.6, 9.42], [1.46, 9.91, 5.45], [7.57, 7.84, 3.68], [7.11, 8.48, 9.8], [5.95, 2.08, 3.15], [10.0, 5.44, 2.7], [8.36, 2.9, 6.25], [8.42, 7.19, 7.04], [9.35, 7.53, 0.37], [8.76, 10.53, 1.31], [3.94, 3.44, 8.28], [2.35, 0.97, 1.95], [4.95, 7.68, 1.47], [0.84, 2.88, 5.52], [6.91, 5.27, 8.81], [8.75, 4.71, 2.86], [3.14, 7.09, 4.0], [5.92, 2.28, 4.52], [5.99, 5.8, 3.87], [0.94, 5.61, 9.92], [9.27, 3.89, 8.42], [6.02, 9.05, 6.02], [2.82, 0.88, 0.45], [7.21, 2.05, 9.59], [4.78, 6.38, 6.65], [1.94, 2.29, 2.62], [9.89, 10.44, 2.08], [0.84, 8.87, 6.3], [3.35, 4.17, 4.57], [4.16, 2.28, 7.3], [2.98, 3.37, 9.25], [9.29, 9.97, 8.73], [5.93, 1.53, 9.81], [4.74, 2.26, 2.35], [4.16, 10.17, 8.29], [7.81, 0.18, 4.14], [0.44, 2.85, 0.13], [6.62, 5.79, 0.95], [5.01, 9.89, 2.98], [6.94, 9.75, 6.92], [3.61, 7.48, 6.96], [3.32, 5.01, 1.49], [0.71, 4.87, 2.93], [7.1, 6.68, 4.6], [0.72, 6.15, 5.64], [1.26, 7.54, 1.65], [0.74, 10.49, 4.33], [3.22, 1.04, 4.82], [2.14, 8.83, 1.74], [6.97, 0.57, 7.09], [2.84, 10.47, 5.77], [9.16, 8.12, 3.82], [4.15, 9.22, 9.57], [3.94, 6.11, 9.59], [9.18, 2.59, 7.51], [8.02, 4.2, 5.99], [5.69, 10.36, 1.53], [1.22, 0.99, 8.18]], "Si": [[7.83, 3.81, 9.69], [10.47, 4.25, 9.76], [7.58, 6.68, 10.22], [5.39, 0.97, 8.12], [1.14, 10.23, 2.39], [4.75, 1.3, 0.68], [4.97, 5.24, 8.27], [3.87, 0.71, 3.15], [2.09, 7.34, 5.75], [5.56, 8.96, 0.18], [3.45, 3.58, 2.72], [7.99, 8.72, 8.07], [10.01, 7.48, 5.65], [6.4, 6.89, 2.41], [4.19, 9.25, 6.61], [2.92, 0.77, 7.49], [3.78, 8.4, 2.7], [10.01, 7.31, 2.22], [6.53, 7.22, 6.23], [1.8, 1.97, 9.85], [1.26, 4.55, 4.87], [7.21, 0.66, 2.34], [9.51, 10.04, 3.86], [8.33, 1.07, 8.34], [3.26, 7.7, 8.86], [4.35, 5.77, 4.75], [1.54, 1.7, 4.37], [8.29, 5.31, 7.5], [8.72, 9.27, 10.47], [4.21, 2.59, 5.4], [2.14, 6.14, 2.53], [7.61, 4.92, 4.3], [0.57, 7.27, 10.47], [7.86, 4.48, 1.3], [2.62, 4.94, 10.24], [0.31, 2.2, 7.03], [7.34, 1.51, 5.41], [2.61, 9.61, 0.01], [6.5, 9.42, 4.19], [4.72, 6.04, 0.69], [0.54, 9.69, 8.2], [0.74, 3.32, 1.81]]}}, "density": {"method": "It's an input.", "g_per_cm3": 2.61}, "pressure": {"method": "The static pressure at that density, in r²SCAN+rVV10 by our DFT code.", "known_error": "It was within 1.5 GPa of VASP's in 19 films. It depends on the quench, and isn't a prediction of a deposited film's stress.", "gpa": -8.2}, "thermal_conductivity": {"method": "Calculated by the harmonic theory of Allen and Feldman, in r²SCAN+rVV10 without spin, by our plane-wave PAW DFT code. That relaxed the cell's atoms again at its volume, to 0.003 eV/Å, and found its force constants by perturbation theory, at 500 eV and the k-point (¼, ¼, ¼). They were interpolated to 4×4×4 wavevectors. The long-ranged forces of the Born charges are left out in this cell, where the filled and empty levels at that k-point, which may be a defect's, lie within 0.5 eV, and the levels there are smeared by 0.05 eV. A mode's diffusivity sums its couplings to the others by the heat flux, and we gave that sum's delta function a Gaussian's standard deviation of 1.8 meV, which is four spacings of the lower half of the modes. The modes have Bose–Einstein statistics, and the structure is frozen at every temperature. Anharmonicity, the long free paths of sound waves, any electrons' heat and a film's interfaces are left out.", "known_error": "It failed its check, and can read far too low. For 17 films of silicon nitride, silicon and carbon at room temperature, it gave a median 0.7 of the measured value, and 0.4 to 1.0 for eight in ten. It told them apart no better than one constant does. Hydrogenated silicon came out at a third of the measured value, and a bulk diamond-like carbon at under a tenth. Three carbon films read 0.8 to 1.5 at room temperature, and 0.4 to 0.9 at 100 K.", "cautions": ["Some of these results are doubtful; see the notes after them."], "at_300_k_w_per_m_k": 1.13, "along_x_y_and_z_at_300_k_w_per_m_k": [1.16, 1.08, 1.16], "by_temperature_w_per_m_k": {"100 K": 0.459, "150 K": 0.728, "200 K": 0.918, "250 K": 1.05, "300 K": 1.13, "400 K": 1.24, "500 K": 1.3, "600 K": 1.33}, "notes_on_the_results": {"cautions": ["In this cell, halving or doubling the Gaussian changes the value at 100 K by 21%."]}}, "run_times": ["r²SCAN+rVV10 relaxation, perturbation theory and Allen–Feldman sums in our DFT code (100 atoms): 392 s on 16 vCPUs (AMD EPYC)."]}